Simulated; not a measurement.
{"formula": "C9H12O4", "space_group": "P1", "property": "effective masses", "method": {"name": "r²SCAN+rVV10 without spin–orbit coupling or phonons, as the bare bands' conductivity masses, averaged over each edge's carriers at 300 K", "program": "The DFT code and BoltzTraP2 26.3.1"}, "notes": ["A carrier's mass is the harmonic mean over directions.", "The distance to the next band is the least at one k-point, among the states within 0.1 eV of the edge.", "A density-of-states mass gives the effective density of states at 300 K, and can lie under the conductivity mass where a band isn't parabolic.", "Values are capped at 50 mₑ. A heavier mass is only rough, and the interpolation's noise can make it far too light.", "Coordinates of k are in the reciprocal axes of the conventional cell.", "The remaining notes are on the crystal's structure and ground state.", "In a crystal of molecules, the gap in r²SCAN+rVV10 was typically 35 to 45% narrower than by G₀W₀ in our tests."], "values": {"electron_mass_mₑ": 4.9, "electron_masses_by_direction_mₑ": {"at 3° from [110]": 1.7, "at 22° from [1−10]": "over 50", "normal to the ab plane": "over 50"}, "electron_density_of_states_mass_mₑ": 12, "effective_density_of_conduction_states_at_300_K_per_cm3": 1e+21, "conduction_bottom_at": "zone-boundary point k = (0, 0.5, 0)", "distance_to_the_next_conduction_band_eV": 0.26, "hole_mass_mₑ": 15, "hole_masses_by_direction_mₑ": {"at 7° from a": 6.7, "at 16° from the normal to the ac plane": 23, "at 4° from the normal to the ab plane": "over 50"}, "hole_density_of_states_mass_mₑ": 11, "effective_density_of_valence_states_at_300_K_per_cm3": 8.6e+20, "valence_top_at": "zone-boundary point k = (0, 0.5, 0.5)", "distance_to_the_next_valence_band_eV": 0.02}, "structure": {"cell": {"a": 5.346, "b": 7.424, "c": 11.159, "alpha": 77.76, "beta": 80.92, "gamma": 77.9}, "sites": [["C", "1a", 0, 0, 0], ["C", "1a", 0.0292, 0.5553, 0.416], ["C", "1a", 0.0815, 0.6037, 0.0368], ["C", "1a", 0.1454, 0.2772, 0.5338], ["C", "1a", 0.1834, 0.4694, 0.8395], ["C", "1a", 0.1696, 0.8826, 0.0937], ["C", "1a", 0.208, 0.695, 0.1116], ["C", "1a", 0.2375, 0.6091, 0.908], ["C", "1a", 0.3119, 0.9762, 0.1565], ["C", "1a", 0.3465, 0.1606, 0.612], ["C", "1a", 0.6171, 0.6588, 0.5604], ["C", "1a", 0.7333, 0.2071, 0.3011], ["C", "1a", 0.7152, 0.9765, 0.8444], ["C", "1a", 0.8721, 0.4784, 0.3459], ["C", "1a", 0.8785, 0.2928, 0.3676], ["C", "1a", 0.8987, 0.5722, 0.5468], ["C", "1a", 0.9215, 0.8757, 0.9244], ["C", "1a", 1.0292, 0.1637, 0.4648], ["H", "1a", 0.0481, 0.4642, 0.0819], ["H", "1a", 0.091, 0.6839, 0.3651], ["H", "1a", 0.1018, 0.1019, 0.9368], ["H", "1a", 0.1812, 0.0631, 0.4237], ["H", "1a", 0.281, 0.3292, 0.8774], ["H", "1a", 0.2613, 0.06, 0.6847], ["H", "1a", 0.2547, 0.5021, 0.742], ["H", "1a", 0.3441, 0.6085, 0.1721], ["H", "1a", 0.432, 0.2504, 0.653], ["H", "1a", 0.4442, 0.5944, 0.9127], ["H", "1a", 0.4973, 0.0827, 0.5551], ["H", "1a", 0.5464, 0.9408, 0.2764], ["H", "1a", 0.5028, 0.5758, 0.5291], ["H", "1a", 0.5058, 0.247, 0.1787], ["H", "1a", 0.5489, 0.6702, 0.6564], ["H", "1a", 0.5395, 0.0262, 0.9014], ["H", "1a", 0.5903, 0.8, 0.5052], ["H", "1a", 0.6733, 0.8818, 0.7908], ["H", "1a", 0.7525, 0.5731, 0.2805], ["H", "1a", 0.7791, 0.097, 0.7819], ["H", "1a", 0.8285, 0.0814, 0.0442], ["H", "1a", 0.9044, 0.0807, 0.5311], ["H", "1a", 1.0106, 0.6493, 0.5861], ["H", "1a", 0.9768, 0.4705, 0.8471], ["O", "1a", 0.146, 0.7987, 0.8491], ["O", "1a", 0.253, 0.4176, 0.4456], ["O", "1a", 0.3171, 0.146, 0.1254], ["O", "1a", 0.4363, 0.8677, 0.2462], ["O", "1a", 0.6175, 0.3173, 0.2093], ["O", "1a", 0.7242, 0.0377, 0.3308], ["O", "1a", 0.8414, 0.7179, 0.0058], ["O", "1a", 0.94, 0.3789, 0.6074]], "relaxed_in": "r²SCAN+rVV10", "starting_structure": "a measured one from the Crystallography Open Database"}, "ground_state": {"method": "r²SCAN+rVV10", "program": "dft", "energy_above_hull_meV_per_atom": 186, "magnetic_order": "none"}, "notes_on_the_results": {"notes": ["The conduction band comes within 0.02 eV of its bottom at the zone-boundary point k = (0, 0.5, 0.5) too.", "Electrons, whose edge lies at the zone-boundary point k = (0, 0.5, 0): 1.67 mₑ at 3° from [110], 62 at 22° from [1−10] and 710 normal to the ab plane, with a harmonic mean of 4.88. Their band comes within 0.02 eV of that edge at the zone-boundary point k = (0, 0.5, 0.5), where the gap counts as direct. Their density-of-states mass, with all bands and valleys, is 11.9 mₑ. At the edge's own wavevector, the next band lies 0.57 eV higher. Among the states within 0.1 eV of the edge, that vertical distance falls to about 0.26 eV.", "Holes, whose edge lies at the zone-boundary point k = (0, 0.5, 0.5): 6.73 mₑ at 7° from a, 22.7 at 16° from the normal to the ac plane and 94 at 4° from the normal to the ab plane, with a harmonic mean of 14.8. Their density-of-states mass, with all bands and valleys, is 10.6 mₑ. At the edge's own wavevector, the next band lies 0.06 eV lower. Among the states within 0.1 eV of the edge, that vertical distance falls to about 0.02 eV.", "The remaining notes are on the crystal's structure and ground state.", "Its volume ends 9% smaller than in the measured structure from which it began. The calculation leaves out thermal and zero-point expansion."], "on_the_method": {"known_error": "We have no test on crystals of molecules or on bands as narrow as its electrons' and holes', whose masses depend strongly on the functional, and whose real carriers often hop as small polarons."}}, "run_times": {"this_property": ["r²SCAN+rVV10 single point with band energies, 5 runs (50 atoms, 24 k-points): from 7 s (bands at 2 k-points) to 96 s (bands at 320 k-points) on 16 vCPUs, summing to 4.6 min.", "BoltzTraP2, band interpolation and Boltzmann transport (50 atoms, 5 bands, 337 irreducible k-points): 2 s on 4 vCPUs (AMD EPYC).", "Together these used 74 vCPU-minutes."]}}